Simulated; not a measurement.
{"formula": "MnGe2", "space_group": "I4/mcm", "property": "magnetic ordering temperature, exchange couplings and magnons", "method": {"name": "r²SCAN linear response, with a classical Monte Carlo", "program": "The DFT code and UppASD 6.0.2"}, "notes": ["The spins are turned slightly, with all the electrons free to relax, and the energy is mapped on E = −Σ J e·e over pairs of unit vectors, so a positive J favours parallel spins.", "The model leaves out anisotropy, which can hold a collinear order against a small gain.", "The Curie–Weiss temperature is much rougher than an ordering temperature, and can have the wrong sign where couplings compete.", "A coupling's neighbours are the number of such pairs that an atom of its first site has, on average.", "The remaining notes are on the crystal's structure and ground state.", "r²SCAN can give a metal moments that are too large, or that the real one lacks, and can choose the wrong order."], "caution": "Some of these results are doubtful; see the notes after them.", "values": {"neel_temperature_K": null, "mean_field_temperature_K": null, "curie_weiss_temperature_K": 267, "model_keeps_the_order": false, "magnon_bandwidth_meV": null, "mean_spins_with_what_they_induce_μB": {"Mn": 2.37}, "chief_couplings": [{"pair": "Mn–Mn", "distance_Å": 2.52, "neighbours": 2, "spins": "parallel", "J_meV": -17.2}, {"pair": "Mn–Mn", "distance_Å": 4.25, "neighbours": 2, "spins": "parallel", "J_meV": 6.3}, {"pair": "Mn–Mn", "distance_Å": 4.25, "neighbours": 2, "spins": "opposed", "J_meV": 0.6}, {"pair": "Mn–Mn", "distance_Å": 4.94, "neighbours": 8, "spins": "half opposed", "J_meV": 17.0}, {"pair": "Mn–Mn", "distance_Å": 6.02, "neighbours": 4, "spins": "opposed", "J_meV": 10.3}, {"pair": "Mn–Mn", "distance_Å": 6.52, "neighbours": 4, "spins": "opposed", "J_meV": -8.2}, {"pair": "Mn–Mn", "distance_Å": 6.52, "neighbours": 4, "spins": "opposed", "J_meV": -5.8}, {"pair": "Mn–Mn", "distance_Å": 6.6, "neighbours": 4, "spins": "parallel", "J_meV": -5.2}, {"pair": "Mn–Mn", "distance_Å": 6.6, "neighbours": 4, "spins": "opposed", "J_meV": -1.5}, {"pair": "Mn–Mn", "distance_Å": 8.51, "neighbours": 4, "spins": "parallel", "J_meV": -10.9}]}, "structure": {"cell": {"a": 6.015, "c": 5.041}, "sites": [["Mn", "4a", 0, 0, 0.25], ["Ge", "8h", 0.1551, 0.6551, 0]], "relaxed_in": "r²SCAN", "starting_structure": "a calculated one from the Materials Project"}, "ground_state": {"method": "r²SCAN", "program": "dft", "energy_above_hull_meV_per_atom": 172, "magnetic_order": "antiferromagnetic"}, "notes_on_the_results": {"notes": ["With all its spins parallel, the crystal lies 18 meV per spin above this order in r²SCAN, which is far more than in the model. So its spins don't follow the model, and none of these values can be relied on.", "In this calculation it is a metal. The moment on Ge (0.11 μB) counts as induced, and not as a spin. Induced moments are by Hirshfeld's partitioning.", "All of one atom's couplings add up to: Mn +55.8 meV. In such a sum each counts as positive where it favours this order. The model fades them out between 12 and 24 Å, and each sum is of the faded ones, though the chief couplings are given whole. Couplings that aren't listed change these sums markedly. Pairs that the crystal's symmetry relates have different couplings in this order, which no Heisenberg model on a rigid lattice would give. The couplings are therefore averaged, and then add up to: Mn −1.24 meV. In the model, parallel spins lie 35 meV per spin below this order, with the structure held.", "Cooled in UppASD, the model ends in a spiral or canted state, 82 meV per spin below this order. In that state the Mn–Mn pairs at 2.52 Å that are parallel in this order have a mean cosine of −1.00, and the Mn–Mn pairs at 4.94 Å that are opposed in this order have a mean cosine of +0.71. That is for the averaged couplings. With those that were calculated, a small turn lowers this order's energy markedly, so a canted state or another order may lie lower.", "In a classical Monte Carlo (UppASD) the cooled state orders at 357 K, against 627 K in mean field. Since that state isn't the collinear order that was calculated, neither of its temperatures is given as a value. Couplings from small turns may not hold so far from the calculated order, so they suggest only that turning some spins would lower it.", "The response is on a k-mesh of 500 points, with a smearing of 0.1 eV.", "A metal's distant couplings converge slowly. In our test on 142 metals of up to 16 atoms, by the force theorem, a k-mesh 1.5 times as fine, with the couplings faded out by 36 Å, changed the mean-field temperature by a median 1%. It changed those stiffnesses and magnon speeds that we would give as values by a median 3%, and one in ten by over 14%, and it reversed the order's stability against small turns in 9 of the metals.", "The remaining notes are on the crystal's structure and ground state.", "In its magnetic order, a distortion shifts atoms by up to 0.02 Å, which is averaged out in the structure that is given."]}, "run_times": {"this_property": ["r²SCAN single point (12 atoms, 96 k-points, spin-polarised, light settings): 8 s on 4 vCPUs (AMD EPYC).", "r²SCAN single point with exchange couplings (12 atoms, 500 k-points, spin-polarised): 8.4 min on 16 vCPUs (Intel Xeon).", "UppASD, classical Heisenberg Monte Carlo temperature scan with the model's ground state (4 spins and 2,532 couplings per cell, supercells of some thousands of spins): 3.2 min on 4 vCPUs (AMD EPYC).", "Together these used 2.5 vCPU-hours."]}}